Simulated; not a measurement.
{"formula": "Fr2K4Fe2O5", "space_group": "C2/m", "property": "electric field gradients and quadrupole couplings", "method": {"name": "r²SCAN+U (U = 2.5 eV on Fe)", "program": "dft", "known_error": "In our tests on 74 crystals, none a known magnet or with a U, 83 quadrupole couplings lay typically 10% from the measured ones, but small ones can be far off, and in four salts with nearly degenerate d orbitals Fe's Mössbauer splittings were mostly 1.6 to 3 times too large."}, "notes": ["The gradients are for atoms at rest. Vzz is the tensor's principal value of largest size. A coupling is the size of eQVzz/h, for the isotope's tabulated quadrupole moment Q (Stone, IAEA, INDC(NDS)-0833, 2021). A site's number counts its element's sites in the structure's order.", "We haven't compared a gradient at Fr with measurement, so the known error doesn't cover it.", "The gradients are those of the magnetic state, whose order, uneven filling of the orbitals or slight distortion can give a site a gradient or an asymmetry that the structure's symmetry forbids. Where it makes a site's atoms differ, the largest is given. An NQR line leaves out the hyperfine field of that order, which would split it.", "The values leave out spin–orbit coupling.", "The remaining notes are on the crystal's structure and ground state.", "Nearly all the compounds of Fr from which the hull is built are copies of like elements' compounds, so a missing competing phase is likelier than usual.", "In our tests on oxides, the gap in r²SCAN with a U missed measured ones by 0.5 eV on average, and was about as often too wide as too narrow.", "r²SCAN+U can choose the wrong magnetic order, or give one to a crystal that really has none."], "caution": "Some of these results are doubtful; see the notes after them.", "values": {"sites": {"Fr": {"Vzz_1e21_V_per_m2": 21.6, "asymmetry": 0.97}, "K1": {"Vzz_1e21_V_per_m2": 1.03, "asymmetry": 0.31, "Vzz_axis": "at 90° to its shortest bond (to O)", "isotope": "39K", "quadrupole_coupling_size_MHz": 1.51, "highest_NQR_line_MHz": 0.765}, "K2": {"Vzz_1e21_V_per_m2": 2.29, "asymmetry": 0.79, "Vzz_axis": "along b", "isotope": "39K", "quadrupole_coupling_size_MHz": 3.34, "highest_NQR_line_MHz": 1.84}, "Fe": {"Vzz_1e21_V_per_m2": -6.83, "asymmetry": 0.91}, "O1": {"Vzz_1e21_V_per_m2": 4.35, "asymmetry": 0.61, "isotope": "17O", "quadrupole_coupling_size_MHz": 2.69, "highest_NQR_line_MHz": 0.759}, "O2": {"Vzz_1e21_V_per_m2": 1.84, "asymmetry": 0.71, "isotope": "17O", "quadrupole_coupling_size_MHz": 1.14, "highest_NQR_line_MHz": 0.316}}}, "structure": {"cell": {"a": 7.106, "b": 11.266, "c": 7.027, "beta": 91.36}, "sites": [["Fr", "4i", 0.3251, 0, 0.7017], ["K", "4g", 0, 0.2391, 0], ["K", "4h", 0, 0.2222, 0.5], ["Fe", "4i", 0.195, 0, 0.1922], ["O", "2a", 0, 0, 0], ["O", "8j", 0.2161, 0.3514, 0.7315]], "relaxed_in": "r²SCAN+U (U = 2.5 eV on Fe)", "starting_structure": "a guess, made by putting other elements into another crystal's structure, with its cell estimated from like compounds, by learned potentials and a fit to DFT's volumes"}, "ground_state": {"method": "r²SCAN+U", "program": "dft", "energy_above_hull_meV_per_atom": 0, "magnetic_order": "antiferromagnetic"}, "notes_on_the_results": {"notes": ["Where the asymmetry is near 1, Vzz's sign and axis say little.", "The remaining notes are on the crystal's structure and ground state.", "The lowest calculated mixture of competing phases rests on the fitted energy of Fe, with which that metal's compounds are usually off by 0.1 eV for each of its atoms, and seldom by over 0.3. Alloys and other metal-rich compounds of Fe are left out in r²SCAN+U, and one of them might lower the mixture.", "The electrons with a U may settle in several states, and this is the lowest that a search found in this cell."]}, "run_times": {"this_property": ["r²SCAN+U single point with electric field gradients (13 atoms, 128 k-points, spin-polarised): 73 s on 16 vCPUs (Intel Xeon)."]}}